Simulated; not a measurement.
{"formula": "Fe2NiCuN", "space_group": "P4/mmm", "property": "band gap", "method": {"name": "HSE06, without phonons or spin–orbit coupling", "program": "dft", "known_error": "In our tests HSE06 left no gap in two magnets that are measured to have one of about 1 eV or more."}, "notes": ["The calculation keeps the crystal's symmetry, so it could miss a gap that needs orbitals or charges to order, or atoms to pair.", "The remaining notes are on the crystal's structure and ground state.", "r²SCAN can give a metal moments that are too large, or that the real one lacks, and can choose the wrong order."], "caution": "The crystal's structure or ground state is in some doubt; see the notes after the results.", "structure": {"cell": {"a": 3.778, "c": 3.75}, "sites": [["Fe", "2e", 0, 0.5, 0.5], ["Ni", "1a", 0, 0, 0], ["Cu", "1c", 0.5, 0.5, 0], ["N", "1b", 0, 0, 0.5]], "relaxed_in": "r²SCAN", "starting_structure": "a calculated one from the Alexandria database"}, "values": {"band_gap_eV": 0.0}, "ground_state": {"method": "r²SCAN", "program": "dft", "energy_above_hull_meV_per_atom": 76, "band_gap_eV": 0.0, "magnetic_order": "ferromagnetic", "kind_of_order_is_decided_in_this_method": false}, "notes_on_the_results": {"notes": ["Neither spin has a gap at the Fermi level in HSE06.", "The remaining notes are on the crystal's structure and ground state.", "The magnetic order is undecided, since the lowest states are too close to rank with confidence.", "A distortion to a lower symmetry strains the crystal by up to 2.8%, which is averaged out in the structure that is given."]}, "run_times": {"this_property": ["HSE06 single point with band energies (5 atoms, 7×7×7 k-mesh, bands at 13 k-points, spin-polarised): 26 s on 16 vCPUs (AMD EPYC).", "PBEsol+U single point, 2 runs (5 atoms, 54 k-points, spin-polarised): 8 to 18 s each on 4 vCPUs (AMD EPYC).", "PBEsol+U search for the lowest filling of the orbitals (5 atoms, 54 k-points, spin-polarised, light settings): 2.2 min on 4 vCPUs (AMD EPYC).", "HSE06 single point with band energies (5 atoms, 7×7×7 k-mesh, bands at 13 k-points, spin-polarised): 12 min on 16 vCPUs (AMD EPYC).", "Together these used 3.5 vCPU-hours."]}}